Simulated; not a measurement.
{"material": "amorphous Zr₃₄La₃₁Mg₂₄Hf₁₁ oxynitride with 12% N", "family": "amorphous high-κ oxides", "design": {"base": "Zr", "second": "Hf", "second_percent": 11, "third": "Mg", "third_percent": 24, "fourth": "La", "fourth_percent": 31, "nitrogen": 12}, "nominal_atomic_percent": {"Hf": 4.38, "La": 12.33, "Mg": 9.55, "N": 7.23, "O": 53.0, "Zr": 13.52}, "method": "One cell of this glass, which learned potentials quenched from the melt and DFT then relaxed. One cell's values scatter about the glass's. Springs kept the hot anions from pairing. So fast a quench leaves more disorder than a real glass has, and the composition may really crystallise or unmix. VASP then calculated the cells in r²SCAN+rVV10 at one k-point, without spin. A cell counts as relaxed if no force is over 0.15 eV/Å. A learned potential proposes how the ions follow a strain or a field, and directions in which it slides are pinned. That can leave one cell's modulus a fifth too high. The moduli are Voigt's averages, an upper bound. Neighbours are counted within 1.32 times the cation's usual distance to its three nearest anions, and their means are over the cations. The mean bond length averages each kind of bond's median. The formation energy is from the elements' crystals and molecules, whose runs had their own cutoff and k-meshes, with no correction. The electrons' responses are plain r²SCAN's. The spectrum is of independent electrons on a finer mesh, with the empty bands raised by HSE06's shift. Tauc's line is fitted where α is 30,000 to 200,000 per cm, and no gap is given where it ends well below the cells' lowest transitions. The index is at 633 nm, from ε∞ in a finite field, with that spectrum's dispersion.", "check_against_measurements": {"summary": "Against measurements on dense films and bulk glasses of oxides and oxynitrides, this method's mean error, and its root-mean-square error in a change, were: density 1% low and 5% (45 cases); Young's modulus 18% low and 21% (29 cases); index 1% high and 3% (34 cases); dielectric constant κ 3% low and 37% (76 cases); Tauc gap 13% low and 23% (31 cases, and 1 with no value). Over amorphous materials of all sorts, they were 1% high and 2% for 50 bond lengths, and 1% high and 13% for 53 coordination numbers. No formation energy or thermal conductivity was compared.", "properties": {"density": {"bar": "met", "least_change_taken_as_resolved": "12%"}, "Young's modulus": {"bar": "missed, with an error in a change of 21% (23% among films), against a bar of 11% and 64% for predicting no change", "least_change_taken_as_resolved": "26%"}, "refractive index": {"bar": "missed, with an error in a change of 4.1% among films, against a bar of 3.5% and 19% for predicting no change", "least_change_taken_as_resolved": "7%"}, "dielectric constant κ": {"bar": "missed, with an error in a change of 37% (45% among films), against a bar of 15% and 90% for predicting no change", "least_change_taken_as_resolved": "57%"}, "Tauc gap": {"bar": "missed, with an error in a change of 23%, against a bar of 9% and 39% for predicting no change", "least_change_taken_as_resolved": "26%"}, "mean bond length": {"bar": "missed, with an error in a change of 2.7% among films, against a bar of 2% and 22% for predicting no change", "least_change_taken_as_resolved": "4%"}, "mean coordination number": {"bar": "missed, with an error in a change of 13% (15% among films), against a bar of 10% and 69% for predicting no change", "least_change_taken_as_resolved": "17%"}}}, "known_limit": "In the comparison with measurements, five of nine films with much La or Zr had a calculated κ of 1.6 to 1.8 times the measured one, though two of LaLuO₃ had a third too little. So a rise in κ that comes from adding either may not be real.", "atoms_in_the_cell": {"Hf": 5, "La": 12, "Mg": 10, "N": 8, "O": 54, "Zr": 14}, "density_g_per_cm3": 5.84, "youngs_modulus_gpa": 105.077, "mean_coordination": 5.902, "mean_bond_length_angstrom": 2.251, "formation_energy_ev_per_atom": -3.246, "bulk_modulus_gpa": 99.501, "shear_modulus_gpa": 39.682, "failures": [], "structure_from_the_learned_potential": {"cubic_cell_side_angstrom": 11.311, "positions_angstrom": {"Hf": [[0.701, 3.438, 2.066], [11.028, 0.724, 3.342], [3.03, 0.138, 0.562], [9.693, 8.723, 1.927], [9.556, 0.358, 0.621]], "La": [[6.421, 1.586, 6.715], [8.867, 3.525, 3.744], [5.867, 9.071, 6.621], [6.093, 5.456, 5.945], [4.191, 8.143, 10.604], [2.73, 0.101, 7.654], [10.956, 2.187, 6.539], [0.553, 2.012, 10.017], [3.103, 1.053, 4.008], [10.258, 6.874, 4.859], [2.368, 7.383, 7.394], [10.002, 5.632, 0.385]], "Mg": [[7.498, 8.476, 10.896], [3.685, 2.967, 1.344], [10.243, 9.082, 10.316], [1.373, 8.143, 1.366], [11.153, 5.211, 7.912], [3.384, 6.238, 2.125], [5.51, 5.739, 8.79], [3.351, 3.166, 6.958], [5.985, 3.352, 3.119], [1.454, 9.892, 9.972]], "N": [[6.842, 2.348, 9.6], [10.604, 1.868, 1.754], [4.84, 0.958, 0.113], [9.674, 10.686, 2.561], [5.347, 7.093, 1.718], [1.31, 9.272, 6.29], [10.697, 4.792, 2.811], [2.572, 4.402, 2.608]], "O": [[6.982, 4.893, 2.371], [2.931, 3.182, 10.707], [9.518, 9.595, 5.751], [7.325, 5.091, 8.046], [5.484, 3.632, 0.503], [4.697, 6.985, 7.488], [0.123, 8.335, 3.056], [3.289, 4.575, 5.661], [2.163, 1.598, 1.571], [10.908, 7.865, 0.476], [8.19, 5.718, 4.539], [7.474, 0.498, 0.293], [0.594, 4.181, 0.107], [5.9, 9.628, 10.774], [9.33, 2.222, 10.669], [1.819, 2.26, 7.748], [0.07, 4.594, 5.942], [4.78, 3.93, 8.078], [11.008, 10.993, 10.769], [2.246, 0.361, 10.009], [7.383, 7.453, 6.711], [6.823, 11.023, 5.33], [8.894, 9.664, 0.322], [0.062, 0.155, 7.738], [4.003, 1.467, 6.073], [2.358, 6.696, 0.447], [0.915, 2.43, 4.121], [9.553, 1.082, 4.671], [0.294, 8.765, 8.971], [2.907, 8.049, 2.772], [7.95, 4.589, 11.116], [3.128, 9.188, 8.799], [4.76, 1.962, 2.764], [4.367, 5.539, 10.407], [1.557, 5.639, 8.819], [10.319, 7.026, 7.158], [6.584, 10.029, 2.799], [8.563, 2.608, 7.117], [4.1, 10.713, 2.256], [10.666, 3.318, 8.51], [7.33, 2.086, 2.296], [1.548, 6.804, 4.939], [4.642, 1.126, 8.724], [6.563, 3.393, 4.964], [9.664, 5.469, 9.285], [8.624, 8.301, 3.622], [5.835, 7.595, 4.417], [8.703, 8.518, 9.279], [2.397, 9.509, 0.33], [6.541, 6.885, 10.131], [1.331, 10.838, 3.683], [8.232, 7.203, 1.236], [6.581, 10.767, 8.056], [3.812, 9.513, 4.83]], "Zr": [[8.432, 10.437, 4.332], [6.17, 5.632, 0.426], [6.169, 0.124, 9.887], [1.76, 8.926, 4.331], [4.789, 8.88, 3.108], [8.612, 3.563, 8.866], [2.276, 5.113, 10.57], [4.761, 2.839, 9.78], [7.21, 6.843, 3.057], [8.564, 6.893, 8.224], [10.919, 9.59, 7.259], [1.694, 4.799, 4.6], [5.955, 0.452, 1.867], [7.46, 2.676, 0.231]]}}, "structure_relaxed_by_dft": {"cubic_cell_side_angstrom": 11.286, "positions_angstrom": {"Hf": [[0.699, 3.429, 2.063], [11.012, 0.724, 3.345], [3.046, 0.137, 0.545], [9.667, 8.693, 1.944], [9.55, 0.352, 0.619]], "La": [[6.393, 1.576, 6.689], [8.826, 3.527, 3.813], [5.782, 9.056, 6.606], [6.031, 5.437, 5.948], [4.194, 8.128, 10.528], [2.684, 0.087, 7.589], [10.923, 2.19, 6.533], [0.549, 1.995, 9.992], [3.133, 1.024, 3.995], [10.243, 6.84, 4.875], [2.334, 7.376, 7.363], [9.996, 5.63, 0.361]], "Mg": [[7.509, 8.465, 10.881], [3.689, 2.971, 1.35], [10.252, 9.055, 10.31], [1.378, 8.119, 1.347], [11.104, 5.219, 7.901], [3.377, 6.221, 2.116], [5.494, 5.696, 8.787], [3.325, 3.181, 6.947], [5.968, 3.334, 3.101], [1.456, 9.898, 9.941]], "N": [[6.837, 2.325, 9.547], [10.644, 1.84, 1.735], [4.856, 0.953, 0.08], [9.662, 10.663, 2.569], [5.329, 7.104, 1.703], [1.248, 9.254, 6.273], [10.664, 4.782, 2.82], [2.596, 4.376, 2.641]], "O": [[6.929, 4.907, 2.391], [2.949, 3.19, 10.691], [9.445, 9.609, 5.785], [7.286, 5.072, 8.014], [5.487, 3.625, 0.49], [4.661, 6.981, 7.531], [0.118, 8.313, 3.057], [3.291, 4.634, 5.691], [2.191, 1.605, 1.559], [10.889, 7.836, 0.479], [8.15, 5.721, 4.567], [7.475, 0.482, 0.284], [0.608, 4.177, 0.119], [5.904, 9.596, 10.752], [9.324, 2.194, 10.655], [1.797, 2.272, 7.727], [0.029, 4.597, 5.917], [4.762, 3.89, 8.078], [11.024, 10.953, 10.755], [2.27, 0.381, 9.964], [7.325, 7.463, 6.717], [6.752, 11.026, 5.27], [8.898, 9.642, 0.33], [0.048, 0.151, 7.758], [3.971, 1.492, 6.053], [2.349, 6.661, 0.453], [0.929, 2.406, 4.152], [9.521, 1.102, 4.667], [0.333, 8.716, 8.961], [2.887, 8.027, 2.762], [7.949, 4.566, 11.118], [3.169, 9.219, 8.708], [4.77, 1.926, 2.734], [4.374, 5.579, 10.411], [1.558, 5.635, 8.776], [10.268, 7.037, 7.162], [6.584, 9.957, 2.77], [8.541, 2.643, 7.063], [4.114, 10.672, 2.212], [10.635, 3.325, 8.503], [7.339, 2.075, 2.286], [1.543, 6.792, 4.932], [4.654, 1.05, 8.669], [6.515, 3.384, 4.955], [9.612, 5.47, 9.263], [8.609, 8.288, 3.641], [5.779, 7.558, 4.418], [8.712, 8.552, 9.247], [2.409, 9.472, 0.299], [6.6, 6.862, 10.076], [1.34, 10.809, 3.639], [8.202, 7.173, 1.238], [6.6, 10.711, 8.01], [3.784, 9.535, 4.825]], "Zr": [[8.404, 10.436, 4.34], [6.177, 5.639, 0.432], [6.199, 0.096, 9.833], [1.744, 8.914, 4.314], [4.768, 8.85, 3.088], [8.581, 3.553, 8.838], [2.289, 5.105, 10.526], [4.74, 2.748, 9.748], [7.187, 6.845, 3.076], [8.485, 6.901, 8.234], [10.847, 9.55, 7.278], [1.701, 4.781, 4.602], [5.974, 0.417, 1.841], [7.439, 2.661, 0.229]]}}, "run_times": ["melt and quench on the learned potential PET-MAD-S 1.6 (with VASP's single points, to correct its pressure), 6 runs (96 to 103 atoms): 8,110 to 9,315 s each on 4 vCPUs (AMD EPYC).", "r²SCAN+rVV10 relaxation in VASP, 6 runs (96 to 103 atoms): 374 to 1,754 s each on 16 vCPUs (AMD EPYC, Intel Xeon).", "r²SCAN response to a field in VASP, 4 runs (96 to 103 atoms): 1,656 to 3,413 s each on 16 vCPUs (AMD EPYC, Intel Xeon).", "r²SCAN+rVV10 force constants in VASP, 4 runs (96 to 103 atoms): 781 to 1,637 s each on 16 vCPUs (AMD EPYC, Intel Xeon).", "r²SCAN+rVV10 elastic constants in VASP, 6 runs (96 to 103 atoms): 1,104 to 1,892 s each on 16 vCPUs (AMD EPYC, Intel Xeon).", "HSE06 levels in VASP, 4 runs (96 to 103 atoms): 221 to 538 s each on 16 vCPUs (AMD EPYC, Intel Xeon).", "r²SCAN optical spectrum in VASP, 4 runs (96 to 103 atoms): 743 to 1,273 s each on 16 vCPUs (AMD EPYC, Intel Xeon)."]}